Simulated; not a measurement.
{"formula": "Ca2HfS4", "space_group": "Cmmm", "property": "Seebeck coefficient against doping and temperature", "of": {"carriers": "holes"}, "method": {"name": "Boltzmann equation at a constant relaxation time, on HSE06's bands with spin–orbit coupling, as our own script fitted them to its levels and r²SCAN's", "program": "The DFT code and BoltzTraP2 26.3.1", "known_error": "In our only tests with gaps over 1 eV in r²SCAN, on three oxides and TiCoSb, whose gaps reach 2.2 eV, it fell short of all 14 measured coefficients, typically by a third."}, "notes": ["BoltzTraP2 interpolated the bands from 171 k-points that symmetry leaves distinct, and misses further points near the edges by about 1 meV.", "Each mass is that of one parabolic band with as many holes and the same conductivity or Seebeck coefficient.", "The values without an axis are for grains of all orientations side by side.", "While one sign of carrier conducts, the coefficient depends on how the relaxation time changes with energy, and not on its length. The second set of values has scattering in proportion to the density of states, which in doped crystals missed measurements by more, nearly always falling short, and sometimes had the wrong sign.", "Doping only moves the Fermi level in the static crystal's bands, which is crude at 10²¹ per cm³. Phonon drag and polarons are left out, and whether the crystal can be so doped or so heated isn't calculated.", "The remaining notes are on the crystal's structure and ground state.", "The gap in r²SCAN is typically 20 to 30% too narrow, by our tests."], "caution": "Some of these results are doubtful; see the notes after them.", "structure": {"cell": {"a": 8.13, "b": 11.184, "c": 3.828}, "sites": [["Ca", "4e", 0.25, 0.25, 0], ["Hf", "2c", 0.5, 0, 0.5], ["S", "4g", 0.286, 0, 0], ["S", "4j", 0, 0.2713, 0.5]], "relaxed_in": "r²SCAN", "starting_structure": "a guess, made by putting other elements into another crystal's structure, and relaxing or resizing it with learned potentials"}, "values": {"net_doping_per_cm3": [1e+18, 1e+19, 1e+20, 1e+21], "seebeck_coefficient_microvolt_per_K": {"300 K": [467, 275, 130, 83], "600 K": [638, 442, 264, 138], "900 K": [732, 534, 343, 177]}, "seebeck_coefficient_with_scattering_by_density_of_states_microvolt_per_K": {"300 K": [389, 196, 31, 32], "600 K": [508, 311, 128, 49], "900 K": [594, 397, 207, 83]}, "seebeck_coefficient_by_axis_microvolt_per_K": {"a": {"300 K": [490, 300, 166, 78], "600 K": [665, 469, 286, 130], "900 K": [737, 539, 344, 164]}, "b": {"300 K": [502, 313, 185, 89], "600 K": [688, 491, 306, 138], "900 K": [751, 553, 357, 170]}, "c": {"300 K": [453, 259, 101, 81], "600 K": [605, 409, 234, 143], "900 K": [718, 521, 332, 188]}}, "conductivity_over_relaxation_time_1e18_per_ohm_m_s": {"300 K": [0.038, 0.37, 2.8, 16], "600 K": [0.023, 0.23, 2.1, 16], "900 K": [0.018, 0.18, 1.8, 15]}, "conductivity_over_relaxation_time_by_axis_1e18_per_ohm_m_s": {"a": {"300 K": [0.016, 0.16, 1.4, 12], "600 K": [0.013, 0.13, 1.2, 11], "900 K": [0.011, 0.11, 1.1, 9.4]}, "b": {"300 K": [0.02, 0.19, 1.8, 19], "600 K": [0.018, 0.18, 1.8, 17], "900 K": [0.017, 0.17, 1.7, 16]}, "c": {"300 K": [0.079, 0.75, 5.1, 19], "600 K": [0.039, 0.38, 3.2, 20], "900 K": [0.027, 0.27, 2.5, 21]}}, "fermi_level_below_the_valence_band_top_eV": {"300 K": [-0.08, -0.01, 0.07, 0.2], "600 K": [-0.24, -0.12, 0.01, 0.18], "900 K": [-0.43, -0.25, -0.07, 0.14]}, "conductivity_mass_in_electron_masses": {"300 K": [0.74, 0.77, 1.0, 1.7], "600 K": [1.2, 1.2, 1.3, 1.8], "900 K": [1.6, 1.6, 1.6, 1.9]}, "seebeck_mass_in_electron_masses": {"300 K": [0.81, 0.83, 1.1, 2.9], "600 K": [1.5, 1.6, 1.8, 2.7], "900 K": [2.1, 2.1, 2.2, 2.6]}, "highest_power_factor_over_relaxation_time_1e10_W_per_m_K2_s": {"300 K": 11, "600 K": 31, "900 K": 47}, "doping_at_that_power_factor_per_cm3": {"300 K": 9e+20, "600 K": 1e+21, "900 K": 1e+21}, "seebeck_coefficient_at_that_power_factor_microvolt_per_K": {"300 K": 86, "600 K": 138, "900 K": 177}, "with_a_coefficient_of_at_least_100_microvolt_per_K": {"highest_power_factor_over_relaxation_time_1e10_W_per_m_K2_s": {"300 K": 10}, "doping_at_that_power_factor_per_cm3": {"300 K": 6e+20}, "seebeck_coefficient_at_that_power_factor_microvolt_per_K": {"300 K": 100}}, "gap_of_these_bands_eV": 2.63}, "ground_state": {"method": "r²SCAN", "program": "dft", "energy_above_hull_meV_per_atom": 4, "magnetic_order": "none"}, "notes_on_the_results": {"notes": ["The bands are r²SCAN's, corrected by a fit to HSE06's own levels at 44 k-points. Near the edges the fit misses a point that is left out of it by about 2 meV, on average.", "The bands have a gap of 2.63 eV, against a gap of 2.06 eV in r²SCAN with spin–orbit coupling.", "Within 0.3 eV of their top, the valence bands have maxima at Γ (one valley), at Γ (one valley, 0.12 eV lower) and at Γ (one valley, 0.25 eV lower).", "The highest power factor is sought among the dopings of 10¹⁷ to 10²¹ per cm³ that give the coefficient the carriers' own sign, and leave the Fermi level within 0.5 eV of the gap. At 600 and 900 K it is still rising at one of those limits. At 300 K its coefficient is under 100 μV/K in size, so the carriers' own conduction of heat would leave a poor thermoelectric."]}, "run_times": {"this_property": ["r²SCAN+SOC single point with band energies, 3 runs (7 atoms, 54 k-points): from 11 s (bands at 48 k-points) to 25 s (bands at 114 k-points) on 16 vCPUs (AMD EPYC), summing to 47 s.", "r²SCAN+SOC single point with band energies, 2 runs (7 atoms, 54 k-points): 8 s (bands at 12 k-points) and 12 s (bands at 5 k-points) on 4 vCPUs (AMD EPYC).", "Gaussian-process model of a hybrid's correction to the bands, 3 runs: 1 to 2 s each on 4 vCPUs (AMD EPYC), summing to 4 s.", "HSE06+SOC single point with band energies, 2 runs (7 atoms, 45 k-points, light settings): 45 s (bands at 18 k-points) and 61 s (bands at 14 k-points) on 16 vCPUs (AMD EPYC).", "BoltzTraP2, band interpolation and Boltzmann transport (7 atoms, 7 bands, 171 irreducible k-points): 5 s on 4 vCPUs (AMD EPYC).", "BoltzTraP2, band interpolation and search for valleys (7 atoms, 7 bands, 171 irreducible k-points): 3 s on 4 vCPUs (AMD EPYC).", "Together these used 43 vCPU-minutes."]}}